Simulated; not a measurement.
{"film": "amorphous In–Zn oxide (In:Zn = 1:1)", "defect": "one F in place of an O", "method": "Plane-wave PAW DFT in our DFT code, at the one k-point (¼, ¼, ¼) and at the film's own fixed lattice. r²SCAN found the structures, with the middle of a smooth cutoff at 330 eV in the searches and then at 540 eV. HSE06, DD-PBE0 and HISS are single points at those structures, at 510 eV. DD-PBE0 has 1/ε∞ = 0.248 of exact exchange, by the film's calculated ε∞, and HISS is a double range-separated hybrid. An even number of electrons was relaxed without spin, and then tested for a lower magnetic state in r²SCAN, but not in the hybrids. \"HSE06, relaxed\" is no single point, but has each structure converged again in HSE06. At each charge DFT relaxed starting structures about the site. Where a first round of those gave a form of the wanted sort, with an even number of electrons, a learned potential proposed more. The lowest form of that sort was taken, which needn't be the lowest in the cell. Where hops were searched, it then settled, step by step, into any lower minimum that it reaches with its charge kept, either over less than 0.2 eV or, if that minimum is no hop away, by a way no higher than its lowest hop. The film wasn't annealed about it. At +1 it's the ion F⁻ at the chosen O's site, or within 2.5 Å of it. At −1, r²SCAN searched for a form that traps two further electrons on metals, of which one lies within 4.2 Å of that site or of the ion. Where there is none, or the level (+1/−1) lies over the conduction edge, it's a shallow donor as far as this search shows, and any such trap is at most metastable. Its starts had the ion at or beside its site, so that form and level are for an ion that has had no time to diffuse away. Parting into a neutral vacancy and a distant ion is often lower, and is estimated apart, where both were calculated. That adds the vacancy's formation energy to that of the added ion that is its cell's lowest in r²SCAN, with no interaction or barrier. Charge 0 wasn't searched, since all three traps of one electron that we tested gave it to the band in a larger cell. A formation energy has the Fermi level at the same method's conduction edge, counts F from ½F₂ and O from ½O₂ at rest, and has Kumagai and Oba's correction for a charge's images. A level (q/q′) is the Fermi level at which those charges' lowest forms tie. Unless they say otherwise, levels are counted from the same method's conduction edge in the perfect cell, with its atoms at rest, so a positive one is in the band. The valence edge is that cell's highest filled level, and a level under it means that the holes would rather be in the band. Two charges' forms may lie at different places, and what is calculated from both then includes the energy of that move. A site that has no such form, as one that traps nothing, has no value. Two sites that lead to one form count once. Each quantity is over the sites that have it in all the methods shown, if there are at least four, and a method that lacks over a fifth of its sites isn't shown. Any groups are by the metals about the defect's anion, or for a level or a filling about the O that was taken out.", "film's_making": "The film is modelled by 7 cubic, periodic and stoichiometric cells of 162 atoms, with no surface and no hydrogen of their own. A learned potential cooled each from a melt, at 10 K/ps from 1,900 to 700 K, at no pressure. 5 more of this film's cells were dropped for beginning to crystallise. r²SCAN relaxed the cells to zero pressure, though a cube keeps a shear stress of about 1 GPa, and aged them: it put a vacancy (neutral, and +2) or a proton at each O, or a hydride beside each metal atom, relaxed, undid that and relaxed again, and kept any form that was over 0.04 eV lower with no O–O or metal–metal bond. A wider search can still find lower ones. A sputtered or ALD film isn't made so, and its structure may differ.", "known_errors": {"levels": "At 30 sites of ten such defects in three compositions, r²SCAN's search was repeated with up to twice the starts and other random shakes. Of their 55 forms, 51 kept their energy within 0.05 eV. The other four differed by 0.3 to 0.5 eV (20 to 35% of r²SCAN's mean gap), two each way, so a search can miss a lower form. The two that fell were among the five traps beside F or Cl, so the level (+1/−1) may well be too high, there by 0.15 eV. In cells four times as large, relaxed again in r²SCAN at the lower cutoff and with no new search, 55 formation energies moved by 0.13 eV, and 39 levels by 0.12 (root mean squares; both about 9% of that gap). Those of charged added O, of two holes and of two trapped electrons moved by up to 0.5. At the same structures, 16 r²SCAN levels differed in VASP by 0.04 eV, and 47 formation energies by 0.08 (root mean squares; 3 and 6% of that gap). From each method's conduction edge, 27 two-electron levels of added O, and of N, F or Cl in an O's place, lay on average 0.60 eV higher in r²SCAN than in the RPA with G₀W₀'s edge, and 0.42 higher in HSE06 (20 and 14% of G₀W₀'s gap). DD-PBE0's and HISS's differed from the RPA's by 2 and 4% of it (root mean squares)."}, "lab_check": {"levels": "No energy or level of this defect in an amorphous film was compared with a measurement, so those and their trends with composition are unchecked. In crystals, the enthalpies of making ZnF₂ and GaF₃ from their metals' oxides and F₂, with O₂ given off, were compared with measured ones, at 298 K and with r²SCAN's harmonic modes. HSE06's were 2.5% off (0.05 eV for each F; a root mean square), within our bar of 0.2 eV, r²SCAN's and DD-PBE0's 3%, and HISS's 6%. In crystalline In₂O₃ and ZnO, r²SCAN's search found no form that traps further electrons. That agrees with measured films of In₂O₃ and (Mg,Zn)O, in which F is a shallow donor, though most of their F gives no carrier. HSE06's gap of amorphous InGaZnO₄ is 21% under measured ones, and DD-PBE0's and HISS's are 8 to 9% over."}, "density_g/cm³": 6.32, "sites": "14 in 7 cells, each an O that was chosen at random, apart from its cell's others", "of_which_had_their_hops_searched,_and_so_could_settle_lower": 13, "mean_gap_eV": {"r²SCAN": 0.9, "HSE06": 1.97, "DD-PBE0": 2.64, "HISS": 2.86, "HSE06, relaxed": 2.04}, "sites_with_a_form_from_r²SCAN's_search,_by_charge": {"+1": 14, "−1": 10}, "sites_with_no_trap_for_further_electrons_at_the_defect_in_r²SCAN,_which_alone_searched_them": 4, "sites_with_both_even_charges,_by_the_stablest_at_the_conduction_edge": {"r²SCAN": {"+1": 10}, "HSE06": {"+1": 10}, "DD-PBE0": {"+1": 10}, "HISS": {"+1": 10}, "HSE06, relaxed": {"+1": 10}}, "the level (+1/−1) from the conduction edge, in eV": {"sites": 10, "mean": {"r²SCAN": 1.29, "HSE06": 1.13, "DD-PBE0": 0.84, "HISS": 0.88, "HSE06, relaxed": 1.09}, "standard_deviation": {"r²SCAN": 0.55, "HSE06": 0.57, "DD-PBE0": 0.57, "HISS": 0.58, "HSE06, relaxed": 0.57}, "least": {"r²SCAN": 0.65, "HSE06": 0.49, "DD-PBE0": 0.19, "HISS": 0.22, "HSE06, relaxed": 0.46}, "most": {"r²SCAN": 2.52, "HSE06": 2.41, "DD-PBE0": 2.12, "HISS": 2.15, "HSE06, relaxed": 2.37}, "note": "It leaves out the 4 at which r²SCAN found no trap. At 10 of the 10 the trap is shallow in r²SCAN, and a larger cell may not hold it."}, "the formation energy at charge +1, in eV": {"sites": 14, "mean": {"r²SCAN": -1.55, "HSE06": -1.4, "DD-PBE0": -1.11, "HISS": -1.11, "HSE06, relaxed": -1.37}, "standard_deviation": {"r²SCAN": 0.24, "HSE06": 0.3, "DD-PBE0": 0.3, "HISS": 0.39, "HSE06, relaxed": 0.3}, "least": {"r²SCAN": -1.89, "HSE06": -1.99, "DD-PBE0": -1.7, "HISS": -2.03, "HSE06, relaxed": -1.93}, "most": {"r²SCAN": -1.12, "HSE06": -0.86, "DD-PBE0": -0.57, "HISS": -0.4, "HSE06, relaxed": -0.84}, "HSE06's_mean_by_the_metals": {"In2Zn": "-1.47 at 6 sites", "InZn2": "-1.16 at 3 sites"}, "note": "At 4 of the 14 sites r²SCAN found no trap for further electrons at the defect."}, "the formation energy at charge −1, in eV": {"sites": 10, "mean": {"r²SCAN": 1.13, "HSE06": 1.0, "DD-PBE0": 0.71, "HISS": 0.82, "HSE06, relaxed": 0.95}, "standard_deviation": {"r²SCAN": 1.12, "HSE06": 1.16, "DD-PBE0": 1.16, "HISS": 1.17, "HSE06, relaxed": 1.17}, "least": {"r²SCAN": -0.24, "HSE06": -0.41, "DD-PBE0": -0.7, "HISS": -0.65, "HSE06, relaxed": -0.44}, "most": {"r²SCAN": 3.58, "HSE06": 3.57, "DD-PBE0": 3.28, "HISS": 3.35, "HSE06, relaxed": 3.54}, "note": "Those that have it needn't be typical. At 4 of the 14 sites r²SCAN found no trap for further electrons at the defect. At 10 of the 10 the trap is shallow in r²SCAN, and a larger cell may not hold it."}, "the Fermi level at which the ion at charge +1 would take two electrons and part into a neutral vacancy and a distant ion, from the conduction edge, in eV": {"sites": 10, "mean": {"r²SCAN": 0.89, "HSE06": 0.73, "DD-PBE0": 0.44, "HISS": 0.47, "HSE06, relaxed": 0.7}, "standard_deviation": {"r²SCAN": 0.2, "HSE06": 0.24, "DD-PBE0": 0.24, "HISS": 0.27, "HSE06, relaxed": 0.24}, "least": {"r²SCAN": 0.67, "HSE06": 0.48, "DD-PBE0": 0.18, "HISS": 0.12, "HSE06, relaxed": 0.44}, "most": {"r²SCAN": 1.35, "HSE06": 1.26, "DD-PBE0": 0.96, "HISS": 1.0, "HSE06, relaxed": 1.22}, "note": "Those that have it needn't be typical. At 2 of the 10 the vacancy is shallow in r²SCAN."}, "the energy of filling the same site's vacancy from ½F₂, from charge 0 to +1, with electrons at the conduction edge, in eV": {"sites": 10, "mean": {"r²SCAN": -4.9, "HSE06": -4.52, "DD-PBE0": -4.25, "HISS": -4.68, "HSE06, relaxed": -4.49}, "standard_deviation": {"r²SCAN": 0.36, "HSE06": 0.39, "DD-PBE0": 0.39, "HISS": 0.45, "HSE06, relaxed": 0.4}, "least": {"r²SCAN": -5.59, "HSE06": -5.33, "DD-PBE0": -5.04, "HISS": -5.5, "HSE06, relaxed": -5.28}, "most": {"r²SCAN": -4.43, "HSE06": -4.0, "DD-PBE0": -3.71, "HISS": -3.94, "HSE06, relaxed": -3.95}, "note": "Those that have it needn't be typical."}, "the energy of filling the same site's vacancy from ½F₂, from charge +2 to +1, with electrons at the conduction edge, in eV": {"sites": 12, "mean": {"r²SCAN": -4.27, "HSE06": -4.27, "DD-PBE0": -4.58, "HISS": -5.06, "HSE06, relaxed": -4.3}, "standard_deviation": {"r²SCAN": 0.33, "HSE06": 0.38, "DD-PBE0": 0.38, "HISS": 0.46, "HSE06, relaxed": 0.37}, "least": {"r²SCAN": -4.82, "HSE06": -4.89, "DD-PBE0": -5.19, "HISS": -5.95, "HSE06, relaxed": -4.88}, "most": {"r²SCAN": -3.79, "HSE06": -3.71, "DD-PBE0": -4.02, "HISS": -4.38, "HSE06, relaxed": -3.74}}}